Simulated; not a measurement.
{"formula": "Hf2Au2Al", "space_group": "Cmmm", "property": "Bader charges", "method": {"name": "r²SCAN, with Bader's analysis of the density", "program": "our DFT code", "known_error": "In our tests on over 100 crystals, our DFT code's and VASP's mean charges of an element differed by 0.01 e in the median, and by about 0.3 e at most, in perchlorates, where our DFT code's match a calculation with all the electrons."}, "notes": ["A Bader charge is not an oxidation state: in a salt it's usually smaller, and in an alloy it also counts how the atoms share the space.", "Our own script averages the atoms' charges, and gives any maximum of the density on a bond between two like atoms of a non-metal or metalloid to those atoms.", "Electrons between the atoms, as in an electride, count as an atom's unless the density has a maximum there.", "The values leave out spin–orbit coupling."], "values": {"mean_charges_e": {"Hf": 1.24, "Au": -1.45, "Al": 0.41}, "mean_basin_volumes_Å3": {"Hf": 16.0, "Au": 23.0, "Al": 15.0}}, "structure": {"cell": {"a": 4.443, "b": 13.687, "c": 3.058}, "sites": [["Hf", "4i", 0, 0.1123, 0], ["Au", "4j", 0, 0.3094, 0.5], ["Al", "2c", 0.5, 0, 0.5]], "relaxed_in": "r²SCAN", "starting_structure": "a calculated one from the Alexandria database"}, "ground_state": {"method": "r²SCAN", "program": "our DFT code", "energy_above_hull_meV_per_atom": 108, "magnetic_order": "none"}, "run_times": {"this_property": ["Our DFT code, r²SCAN single point with Bader charges (5 atoms, 972 k-points): 36 s on 4 vCPUs (Intel Xeon)."]}}